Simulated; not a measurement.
{"formula": "Na2SO4·8H2O", "space_group": "P-1", "property": "electric field gradients and quadrupole couplings", "method": {"name": "r²SCAN+rVV10", "program": "dft", "known_error": "In our tests on 74 crystals, 83 quadrupole couplings of various elements lay typically 10% from the measured ones, and within 25% four times in five, though small ones can be far off."}, "notes": ["The gradients are for atoms at rest. Vzz is the tensor's principal value of largest size. A coupling is the size of eQVzz/h, for the isotope's tabulated quadrupole moment Q (Stone, IAEA, INDC(NDS)-0833, 2021). A site's number counts its element's sites in the structure's order.", "Our tests had no ²H. Where water or a CH₃, NH₃ or NH₄ group turns, a measured coupling is an average, and can be far smaller.", "The remaining notes are on the crystal's structure and ground state.", "The gap in r²SCAN+rVV10 is typically 20 to 30% too narrow, by our tests."], "caution": "Some of these results are doubtful; see the notes after them.", "structure": {"cell": {"a": 7.857, "b": 8.042, "c": 8.196, "alpha": 85.75, "beta": 85.96, "gamma": 88.37}, "sites": [["Na", "1a", 0, 0, 0], ["Na", "1f", 0.5, 0, 0.5], ["Na", "2i", 0.1353, 0.5915, 0.8183], ["H", "2i", 0.0567, 0.6631, 0.508], ["H", "2i", 0.1132, 0.4024, 0.4046], ["H", "2i", 0.1252, 0.2526, 0.7129], ["H", "2i", 0.1369, 0.1176, 0.456], ["H", "2i", 0.1661, 0.9219, 0.6911], ["H", "2i", 0.1681, 0.9443, 0.391], ["H", "2i", 0.2034, 0.3094, 0.1012], ["H", "2i", 0.2502, 0.2409, 0.9345], ["H", "2i", 0.3021, 0.9147, 0.8178], ["H", "2i", 0.3084, 0.3097, 0.6407], ["H", "2i", 0.4003, 0.0918, 0.1501], ["H", "2i", 0.4178, 0.6605, 0.454], ["H", "2i", 0.4419, 0.6507, 0.9153], ["H", "2i", 0.4643, 0.9092, 0.1698], ["H", "2i", 0.4896, 0.3307, 0.3867], ["H", "2i", 0.4935, 0.4835, 0.8376], ["S", "2i", 0.2124, 0.6688, 0.204], ["O", "2i", 0.0323, 0.3116, 0.4069], ["O", "2i", 0.1075, 0.8236, 0.2147], ["O", "2i", 0.1322, 0.5499, 0.1059], ["O", "2i", 0.1837, 0.8838, 0.805], ["O", "2i", 0.1962, 0.0104, 0.48], ["O", "2i", 0.2199, 0.3226, 0.7305], ["O", "2i", 0.2286, 0.5909, 0.374], ["O", "2i", 0.2284, 0.2048, 0.0512], ["O", "2i", 0.3866, 0.7077, 0.1301], ["O", "2i", 0.4413, 0.5938, 0.8144], ["O", "2i", 0.4843, 0.2895, 0.5027], ["O", "2i", 0.4884, 0.0206, 0.2009]], "relaxed_in": "r²SCAN+rVV10", "starting_structure": "a calculated one from the Materials Project"}, "values": {"sites": {"Na1": {"Vzz_1e21_V_per_m2": -1.18, "asymmetry": 0.84, "Vzz_axis": "towards a neighbouring O", "isotope": "23Na", "quadrupole_coupling_size_MHz": 2.97, "highest_NQR_line_MHz": 1.65}, "Na2": {"Vzz_1e21_V_per_m2": 0.99, "asymmetry": 0.37, "Vzz_axis": "at 88° to its shortest bond (to O)", "isotope": "23Na", "quadrupole_coupling_size_MHz": 2.49, "highest_NQR_line_MHz": 1.27}, "Na3": {"Vzz_1e21_V_per_m2": 0.65, "asymmetry": 0.44, "Vzz_axis": "at 37° to its shortest bond (to O)", "isotope": "23Na", "quadrupole_coupling_size_MHz": 1.62, "highest_NQR_line_MHz": 0.838}, "H1": {"Vzz_1e21_V_per_m2": 3.48, "asymmetry": 0.11, "isotope": "2H", "quadrupole_coupling_size_MHz": 0.241, "highest_NQR_line_MHz": 0.187}, "H2": {"Vzz_1e21_V_per_m2": 3.46, "asymmetry": 0.12, "isotope": "2H", "quadrupole_coupling_size_MHz": 0.239, "highest_NQR_line_MHz": 0.186}, "H3": {"Vzz_1e21_V_per_m2": 3.92, "asymmetry": 0.09, "isotope": "2H", "quadrupole_coupling_size_MHz": 0.271, "highest_NQR_line_MHz": 0.209}, "H4": {"Vzz_1e21_V_per_m2": 3.34, "asymmetry": 0.14, "isotope": "2H", "quadrupole_coupling_size_MHz": 0.231, "highest_NQR_line_MHz": 0.181}, "H5": {"Vzz_1e21_V_per_m2": 3.48, "asymmetry": 0.11, "isotope": "2H", "quadrupole_coupling_size_MHz": 0.241, "highest_NQR_line_MHz": 0.187}, "H6": {"Vzz_1e21_V_per_m2": 3.71, "asymmetry": 0.13, "isotope": "2H", "quadrupole_coupling_size_MHz": 0.256, "highest_NQR_line_MHz": 0.2}, "H7": {"Vzz_1e21_V_per_m2": 3.94, "asymmetry": 0.1, "isotope": "2H", "quadrupole_coupling_size_MHz": 0.272, "highest_NQR_line_MHz": 0.211}, "H8": {"Vzz_1e21_V_per_m2": 3.32, "asymmetry": 0.13, "isotope": "2H", "quadrupole_coupling_size_MHz": 0.23, "highest_NQR_line_MHz": 0.18}, "H9": {"Vzz_1e21_V_per_m2": 3.24, "asymmetry": 0.12, "isotope": "2H", "quadrupole_coupling_size_MHz": 0.224, "highest_NQR_line_MHz": 0.175}, "H10": {"Vzz_1e21_V_per_m2": 3.16, "asymmetry": 0.13, "isotope": "2H", "quadrupole_coupling_size_MHz": 0.218, "highest_NQR_line_MHz": 0.171}, "H11": {"Vzz_1e21_V_per_m2": 3.39, "asymmetry": 0.13, "isotope": "2H", "quadrupole_coupling_size_MHz": 0.234, "highest_NQR_line_MHz": 0.183}, "H12": {"Vzz_1e21_V_per_m2": 3.52, "asymmetry": 0.13, "isotope": "2H", "quadrupole_coupling_size_MHz": 0.243, "highest_NQR_line_MHz": 0.19}, "H13": {"Vzz_1e21_V_per_m2": 3.72, "asymmetry": 0.12, "isotope": "2H", "quadrupole_coupling_size_MHz": 0.257, "highest_NQR_line_MHz": 0.2}, "H14": {"Vzz_1e21_V_per_m2": 3.6, "asymmetry": 0.12, "isotope": "2H", "quadrupole_coupling_size_MHz": 0.249, "highest_NQR_line_MHz": 0.194}, "H15": {"Vzz_1e21_V_per_m2": 3.38, "asymmetry": 0.12, "isotope": "2H", "quadrupole_coupling_size_MHz": 0.234, "highest_NQR_line_MHz": 0.183}, "H16": {"Vzz_1e21_V_per_m2": 3.53, "asymmetry": 0.12, "isotope": "2H", "quadrupole_coupling_size_MHz": 0.244, "highest_NQR_line_MHz": 0.19}, "S": {"Vzz_1e21_V_per_m2": 0.78, "asymmetry": 0.89, "isotope": "33S", "quadrupole_coupling_size_MHz": 1.31, "highest_NQR_line_MHz": 0.738}, "O1": {"Vzz_1e21_V_per_m2": -12.7, "asymmetry": 0.89, "isotope": "17O", "quadrupole_coupling_size_MHz": 7.87, "highest_NQR_line_MHz": 2.12}, "O2": {"Vzz_1e21_V_per_m2": 13.2, "asymmetry": 0.04, "isotope": "17O", "quadrupole_coupling_size_MHz": 8.17, "highest_NQR_line_MHz": 2.45}, "O3": {"Vzz_1e21_V_per_m2": 13.3, "asymmetry": 0.04, "isotope": "17O", "quadrupole_coupling_size_MHz": 8.23, "highest_NQR_line_MHz": 2.47}, "O4": {"Vzz_1e21_V_per_m2": -12.9, "asymmetry": 0.85, "isotope": "17O", "quadrupole_coupling_size_MHz": 7.96, "highest_NQR_line_MHz": 2.16}, "O5": {"Vzz_1e21_V_per_m2": -13.9, "asymmetry": 0.75, "isotope": "17O", "quadrupole_coupling_size_MHz": 8.62, "highest_NQR_line_MHz": 2.37}, "O6": {"Vzz_1e21_V_per_m2": -12.8, "asymmetry": 0.91, "isotope": "17O", "quadrupole_coupling_size_MHz": 7.93, "highest_NQR_line_MHz": 2.13}, "O7": {"Vzz_1e21_V_per_m2": 13.2, "asymmetry": 0.1, "isotope": "17O", "quadrupole_coupling_size_MHz": 8.2, "highest_NQR_line_MHz": 2.45}, "O8": {"Vzz_1e21_V_per_m2": -13.4, "asymmetry": 0.84, "isotope": "17O", "quadrupole_coupling_size_MHz": 8.28, "highest_NQR_line_MHz": 2.25}, "O9": {"Vzz_1e21_V_per_m2": 13.4, "asymmetry": 0.07, "isotope": "17O", "quadrupole_coupling_size_MHz": 8.29, "highest_NQR_line_MHz": 2.49}, "O10": {"Vzz_1e21_V_per_m2": -13.6, "asymmetry": 0.83, "isotope": "17O", "quadrupole_coupling_size_MHz": 8.41, "highest_NQR_line_MHz": 2.29}, "O11": {"Vzz_1e21_V_per_m2": -13.1, "asymmetry": 0.8, "isotope": "17O", "quadrupole_coupling_size_MHz": 8.09, "highest_NQR_line_MHz": 2.21}, "O12": {"Vzz_1e21_V_per_m2": -13.5, "asymmetry": 0.77, "isotope": "17O", "quadrupole_coupling_size_MHz": 8.36, "highest_NQR_line_MHz": 2.3}}}, "ground_state": {"method": "r²SCAN+rVV10", "program": "dft", "energy_above_hull_meV_per_atom": 0, "magnetic_order": "none"}, "notes_on_the_results": {"notes": ["Where the asymmetry is near 1, Vzz's sign and axis say little."]}, "run_times": {"this_property": ["r²SCAN+rVV10 single point with electric field gradients (62 atoms, 90 k-points): 23 s on 16 vCPUs (AMD EPYC)."]}}